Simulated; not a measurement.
{"formula": "HfZr3Al8", "space_group": "R3m", "property": "electric field gradients and quadrupole couplings", "method": {"name": "r²SCAN", "program": "dft", "known_error": "In our tests on 74 crystals, 83 quadrupole couplings of various elements lay typically 10% from the measured ones, and within 25% four times in five, though small ones can be far off."}, "notes": ["The gradients are for atoms at rest. Vzz is the tensor's principal value of largest size. A coupling is the size of eQVzz/h, for the isotope's tabulated quadrupole moment Q (Stone, IAEA, INDC(NDS)-0833, 2021). A site's number counts its element's sites in the structure's order.", "Spin–orbit coupling is left out, which can move the gradients at and beside Hf. In our tests it moved some heavy elements' by next to nothing, and Bi's in Bi₂Se₃ by over half."], "caution": "Some of these results are doubtful; see the notes after them.", "values": {"sites": {"Hf": {"Vzz_1e21_V_per_m2": -0.48, "asymmetry": 0.0, "isotope": "177Hf", "quadrupole_coupling_size_MHz": 39.5, "highest_NQR_line_MHz": 8.46}, "Zr1": {"Vzz_1e21_V_per_m2": -0.16, "asymmetry": 0.0, "isotope": "91Zr", "quadrupole_coupling_size_MHz": 0.684, "highest_NQR_line_MHz": 0.205}, "Zr2": {"Vzz_1e21_V_per_m2": 0.27, "asymmetry": 0.0, "isotope": "91Zr", "quadrupole_coupling_size_MHz": 1.16, "highest_NQR_line_MHz": 0.347}, "Zr3": {"Vzz_1e21_V_per_m2": 0.25, "asymmetry": 0.0, "isotope": "91Zr", "quadrupole_coupling_size_MHz": 1.05, "highest_NQR_line_MHz": 0.316}, "Al1": {"Vzz_1e21_V_per_m2": 0.59, "asymmetry": 0.0, "Vzz_axis": "along c", "isotope": "27Al", "quadrupole_coupling_size_MHz": 2.09, "highest_NQR_line_MHz": 0.627}, "Al2": {"Vzz_1e21_V_per_m2": 0.72, "asymmetry": 0.0, "Vzz_axis": "along c", "isotope": "27Al", "quadrupole_coupling_size_MHz": 2.54, "highest_NQR_line_MHz": 0.763}, "Al3": {"Vzz_1e21_V_per_m2": 0.66, "asymmetry": 0.29, "Vzz_axis": "at 36° to its shortest bond (to Al)", "isotope": "27Al", "quadrupole_coupling_size_MHz": 2.35, "highest_NQR_line_MHz": 0.695}, "Al4": {"Vzz_1e21_V_per_m2": 0.67, "asymmetry": 0.09, "Vzz_axis": "at 34° to its shortest bond (to Al)", "isotope": "27Al", "quadrupole_coupling_size_MHz": 2.37, "highest_NQR_line_MHz": 0.71}}}, "structure": {"cell": {"a": 5.294, "c": 25.908}, "sites": [["Hf", "3a", 0, 0, 0], ["Zr", "3a", 0, 0, 0.1249], ["Zr", "3a", 0, 0, 0.4998], ["Zr", "3a", 0, 0, 0.6255], ["Al", "3a", 0, 0, 0.3126], ["Al", "3a", 0, 0, 0.8125], ["Al", "9b", 0.1667, 0.8333, 0.3957], ["Al", "9b", 0.1665, 0.8335, 0.8961]], "relaxed_in": "r²SCAN", "starting_structure": "a calculated one from the Alexandria database"}, "ground_state": {"method": "r²SCAN", "program": "dft", "energy_above_hull_meV_per_atom": 4, "magnetic_order": "none"}, "notes_on_the_results": {"notes": ["By Löwdin's projections, Al2's p orbital along the axis of Vzz holds 0.69 electrons, and the two across it 0.84 each on average; Al3's p orbital along the axis of Vzz holds 0.69 electrons, and the two across it 0.83 each on average; Al4's p orbital along the axis of Vzz holds 0.69 electrons, and the two across it 0.84 each on average. These counts move charge from anions to cations, so they compare only between sites with like neighbours, and to about 0.03 electron. In our tests an imbalance of under 0.2 electron followed the gradient poorly.", "At Hf, Zr1, Zr2 and Zr3, a coarser mesh of k-points may change the gradient by up to a quarter, or by 0.04 × 10²¹ V/m² where it is small."]}, "run_times": {"this_property": ["r²SCAN single point with electric field gradients (12 atoms, 864 k-points): 9 s on 16 vCPUs (Intel Xeon).", "r²SCAN single point with electric field gradients (12 atoms, 500 k-points): 12 s on 4 vCPUs (AMD EPYC).", "r²SCAN single point (12 atoms, 500 k-points): 31 s on 4 vCPUs (Intel Xeon).", "Together these used 5.3 vCPU-minutes."]}}